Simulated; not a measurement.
{"title": "Diffusion of Pt through Ru₂Al₃, by Al vacancies", "series": ["Guests in Ru₂Al₃, on the Al site", "Pt in intermetallic compounds, on a host atom's site"], "method": "Plane-wave PAW DFT in our DFT code, in a neutral periodic cell of the ideal crystal, of fixed size, at 0 K, with no zero-point energy or spin–orbit coupling. The learned potential PET-MAD-S 1.6 proposed starting structures, and gives none of the values. r²SCAN relaxed them with quicker settings: a 2×2×2 k-mesh, a smearing of 0.2 eV, coarser grids, larger cores for a host's late metals, and plane waves that fade out around 390 eV. r²SCAN's energies are single points at those structures, on a 5×5×5 mesh (interpolated from a coarser one) with that cutoff at 570 eV and a search for lower electronic and magnetic states, and are extrapolated from a smearing of 0.1 eV to none. PBEsol, RPBE and optB86b-vdW gave single points on the coarse mesh, with spin only where r²SCAN has moments and with those structures stretched to each one's own lattice, and take r²SCAN's correction for the mesh.", "search": "The potential found 28 forms and tried 96 paths between them. r²SCAN then made 27 relaxations, screened the saddles that could matter by single points, and made 11 climbing-image elastic bands, from bent starts. No saddle's vibrations were calculated. The search allows one vacancy, within 5.0 Å of the guest, and at most one host atom on a wrong site, so it leaves out clusters of vacancies. This is diffusion through the perfect lattice, while in a real film grain boundaries are often much faster.", "definitions": "The migration barrier is the highest saddle of the lowest path found on which the guest can travel without end, over the defect's lowest form. The pair has to travel as a whole, so the vacancy must also get round the guest, or leave it and come back. A binding energy is positive where the two attract. The activation energies are the highest saddle over the lone guest on its site, with and without the cost of making the vacancy, and hold at low temperature while few guests are paired. But where a vacancy costs less than the binding energy, most guests on these sites are paired in equilibrium, so the one with equilibrium vacancies counts from the pair, and equals the migration barrier. Clusters aren't allowed for. A guest that prefers another sort of site has to pay that difference too. A removed host atom goes to a reservoir at either of two limits. Each is where the host meets that pure element (hexagonal close-packed Ru; face-centred cubic Al) or, if that comes first, where the other element's vacancies cost nothing. Each method has its own limits, which are named as in r²SCAN. These are outer bounds, which ignore antisites, the host's other compounds and any that the guest would form. A relaxation volume is by how much the defect would swell the crystal at a fixed shape (which the bulk modulus also assumes), and directions are on the conventional cell's three axes.", "known_errors": "Against measurements, the main method's activation energies with equilibrium vacancies, taken at a pure element's chemical potential or midway between the two and not at these records' narrower limits, were 51% off on average (2.25 eV, and at worst 101% too high, for Mo in MoSi₂) for 10 cases in TiC, ZrC, NbC, NiAl, MoSi₂, TiSi₂, CoSi₂ and TiN, and 9 were too high. That misses our mark for the values. The other functionals erred alike. The cell's size and the search's limits explain a part. The rest, which wasn't tested, is probably that real samples are off stoichiometry, and diffuse by clusters of defects or along boundaries. So diffusion in a real film may be many decades faster. The barrier wasn't checked apart from the other terms. In tests, a final mesh 1.6 times as dense moved 9 barriers by 0.01 eV on average (0.4% of their size, and 0.03 eV at most), and 21 vacancies' formation energies by 0.03 eV on average (1.4% of their size, and 0.13 eV at most). Cells of twice the size moved 14 barriers by 0.09 eV on average (3.0% of their size, and 0.39 eV at most), and 12 vacancies' formation energies by 0.07 eV on average (2.3% of their size, and 0.29 eV at most). VASP in our DFT code's place moved 7 barriers by 0.01 eV on average (0.3% of their size, and 0.02 eV at most), and 4 vacancies' formation energies by 0.01 eV on average (0.3% of their size, and 0.02 eV at most). The search can miss a lower path or form. Of 53 routes that a test searched again, twice as hard and with other potentials, 4 ended with a saddle or a resting form over 0.1 eV lower, and 2 with one that much higher, by up to 23% of the barrier. Binding energies are less sure in proportion. The denser mesh moved 7 of them by 0.03 eV on average (9% of their size, and 0.06 eV at most), and the larger cells moved 10 by 0.04 eV (10%, and 0.14 eV at most).", "doubts": ["Some of these results are doubtful; see the notes after them."], "host": {"name": "Ru₂Al₃", "structure": "Os₂Al₃ type", "space_group": "I4/mmm (139)", "r²SCAN lattice constants, Å": [3.077, 3.077, 14.287], "r²SCAN bulk modulus, GPa": 194, "supercell": "125 sites, at least 13.01 Å from their images", "formation energy, eV per atom": {"r²SCAN": -0.77, "PBEsol": -0.67, "RPBE": -0.67, "optB86b-vdW": -0.67}, "r²SCAN mean Bader charges, e": {"Ru": -2.96, "Al": 1.97}, "r²SCAN chemical potentials, in eV from the pure elements'": {"Ru-rich": {"Ru": 0.0, "Al": -1.28}, "Al-rich": {"Ru": -1.92, "Al": 0.0}}}, "values": {"migration barrier, eV": {"r²SCAN": 1.58, "PBEsol": 1.44, "RPBE": 1.35, "optB86b-vdW": 1.35}, "vacancy's formation energy, eV": {"against pure Al": {"r²SCAN": 3.28, "PBEsol": 3.15, "RPBE": 2.9, "optB86b-vdW": 2.98}, "Ru-rich": {"r²SCAN": 2.0, "PBEsol": 2.03, "RPBE": 1.77, "optB86b-vdW": 1.87}, "Al-rich": {"r²SCAN": 3.28, "PBEsol": 3.15, "RPBE": 2.9, "optB86b-vdW": 2.98}}, "activation energy with equilibrium vacancies, eV": {"Ru-rich": {"PBEsol": 2.74, "RPBE": 2.43, "optB86b-vdW": 2.54}, "Al-rich": {"r²SCAN": 4.04, "PBEsol": 3.86, "RPBE": 3.55, "optB86b-vdW": 3.66}}, "the path's highest hop that moves the guest": {"in which": "the guest moves 1.28 Å", "its top over the lowest pair, eV": {"r²SCAN": 0.63, "PBEsol": 0.59, "RPBE": 0.51, "optB86b-vdW": 0.5}}, "directions": "That barrier is for travel within the (0 0 1) plane or any equivalent. A vacancy that goes further than 5.0 Å from the guest wasn't tried, and might open more directions at that barrier.", "migration barrier in all three dimensions (an upper bound), eV": {"r²SCAN": 3.08, "PBEsol": 2.92, "RPBE": 2.73}}, "rates": {"about": "Each is log₁₀ of a rate in s⁻¹, as ν exp(−E/kT) with that functional's energy. ν is 5.3 THz, the frequency in a sine-shaped well of the limiting hop's r²SCAN height, length and mass. That leaves out the entropy and the number of equivalent hops, which can add two or more decades, and an error of 0.1 eV is 0.75 decades at 400 °C.", "one pair's passages over the highest saddle": {"100 °C": {"r²SCAN": -8.6, "PBEsol": -6.7, "RPBE": -5.5, "optB86b-vdW": -5.6}, "400 °C": {"r²SCAN": 0.9, "PBEsol": 1.9, "RPBE": 2.6, "optB86b-vdW": 2.6}, "800 °C": {"r²SCAN": 5.3, "PBEsol": 6.0, "RPBE": 6.4, "optB86b-vdW": 6.4}}}, "the lowest form, in r²SCAN": {"form": "The guest is on a site of Ru, 0.17 Å from its centre. Empty or shared site: Al (2.6 Å from the guest). An atom of Ru (2.8 Å from the guest) stands on a site of Al.", "guest's nearest atoms' distances, Å": {"Al": [2.57, 2.59, 2.59, 2.63, 2.63, 2.63, 2.64], "Ru": [2.77, 2.88, 2.99, 2.99, 3.06, 3.06]}, "guest's Bader charge, e": -2.27, "guest's Bader volume, Å³": 24.0, "guest's moment, μB": 0.01, "relaxation volume, Å³": -6.2, "atoms around the guest (x y z from it, Å)": "Al -1.49 1.49 -1.47; Al 1.52 1.54 -1.42; Al -1.54 -1.52 -1.42; Al 1.58 -1.58 1.38; Al -1.57 -1.58 1.40; Al 1.58 1.57 1.40; Al -1.58 1.58 1.40; Ru 0.23 -0.23 -2.75; Ru 0.00 0.00 2.88; Ru 0.05 -2.98 -0.20; Ru 2.98 -0.05 -0.20; Ru -0.01 3.05 -0.15; Ru -3.05 0.01 -0.15"}, "the highest saddle, in r²SCAN": {"on a hop in which": "an atom of Al moves 2.51 Å", "that atom's nearest atoms' distances, Å": {"Pt": [2.46], "Ru": [2.46, 2.5, 3.07, 3.08, 3.12], "Al": [2.58, 2.58, 2.59, 3.14]}, "guest's nearest atoms' distances, Å": {"Al": [2.46, 2.5, 2.58, 2.64, 3.04, 3.06, 3.19], "Ru": [2.66, 2.7, 2.72, 2.75, 2.84]}, "guest's Bader charge, e": -2.16, "guest's Bader volume, Å³": 23.3, "guest's moment, μB": 0.0, "relaxation volume, Å³": -3.8, "atoms around the guest (x y z from it, Å)": "Al 2.30 -0.65 -0.55; Al -1.51 -1.34 -1.47; Al -1.45 1.61 -1.40; Al 1.50 1.65 -1.42; Ru -1.56 -1.40 1.64; Ru 1.59 1.60 1.49; Ru 1.58 -1.40 1.72; Ru -1.53 1.68 1.56; Al 0.09 -2.75 0.22; Ru 0.03 0.13 -2.84; Al -3.03 0.14 0.27; Al 0.00 0.17 3.05; Al 0.02 3.18 0.26"}, "path": {"about": "Energies here are r²SCAN's with the quicker settings, over form A, which is the lowest with the final ones. These hops can be repeated without end, and each round advances the guest by 1.54 Å along [0 1 0] on average.", "forms": {"A": {"energy, eV": 0.0, "form": "The guest is on a site of Ru, 0.17 Å from its centre. Empty or shared site: Al (2.6 Å from the guest). An atom of Ru (2.8 Å from the guest) stands on a site of Al."}, "B": {"energy, eV": 0.58, "form": "The guest lies off the sites, 0.71 Å from the nearest. Empty sites: Al (0.7 Å from the guest), Al (2.0 Å from the guest)."}, "C": {"energy, eV": 0.6, "form": "The guest is on a site of Al, 0.23 Å from its centre. Empty site: Al (3.0 Å from the guest)."}}, "hops": [{"from": "B", "to": "C", "in which": "an atom of Al moves 2.51 Å", "top, eV": 1.57}, {"from": "C", "to": "B", "in which": "an atom of Al moves 2.51 Å", "top, eV": 1.57}, {"from": "B", "to": "B", "in which": "the guest moves 1.28 Å", "top, eV": 0.64}]}, "notes_on_the_results": {"doubts": ["A host atom's hop limits the path, and atoms can take wrong sites well under its top. Cycles with two host atoms on wrong sites weren't tried, so the barrier is an upper bound.", "The host's atoms are arranged otherwise in the lowest pair than round the lone vacancy. The other methods take r²SCAN's choice for each, which may itself make their binding energies differ."]}, "run_times": ["r²SCAN relaxation of the perfect supercell, in our DFT code (125 atoms): 48 s on 16 vCPUs (AMD EPYC).", "r²SCAN single points at the full cutoff, on the fine mesh with a search for lower electronic states, and on the coarse mesh, in our DFT code, 10 runs (124 to 125 atoms): 34 to 59 s each on one H100.", "single points in PBEsol, RPBE, optB86b-vdW, in our DFT code, 4 runs (124 to 125 atoms): 10 to 76 s each on one H100.", "relaxations of a reference crystal or molecule in each functional, in our DFT code, 8 runs (1 to 5 atoms): 6 to 97 s each on 8 vCPUs (AMD EPYC, AMD EPYC 9755, Intel Xeon 6975P-C).", "a search for forms and paths with the learned potential PET-MAD-S 1.6, which only proposes structures (124 atoms): 1,214 s on 8 vCPUs (Intel Xeon).", "a stretch of the search for the lowest path, which is many r²SCAN relaxations and elastic bands, in our DFT code (124 atoms): 163 s on one H100.", "a search for single sites' forms with the learned potential PET-MAD-S 1.6, which only proposes structures, 2 runs (124 to 125 atoms): 372 to 643 s each on 4 vCPUs (AMD EPYC).", "r²SCAN relaxations of one site, in our DFT code, 2 runs (124 to 125 atoms): 134 to 258 s each on 8 vCPUs (AMD EPYC, Intel Xeon 6975P-C)."]}